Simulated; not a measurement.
{"material": "amorphous Hf₈₉Al₁₁ oxide", "nominal_atomic_percent": {"Al": 3.74, "Hf": 30.22, "O": 66.04}, "how_its_cells_were_made": "The learned potential PET-MAD-S 1.6 cooled 6 melts of about 101 atoms (starting temperature 4000 to 4500 K) at 91 to 260 K/ps, with its pressure corrected to DFT's, to 45% of their starting temperature, and then to 300 K in a few ps. VASP, in r²SCAN+rVV10 without spin, then relaxed each glass's atoms and volume at 0 K. Springs kept the hot anions from pairing. So fast a quench leaves more disorder than a real glass has, and the composition may really crystallise or unmix.", "cell": "Number 1 of 6. One cell's values scatter about the glass's.", "atoms_in_the_cell": {"Al": 4, "Hf": 30, "O": 66}, "structure": {"method": "A learned potential's quench, last relaxed in r²SCAN+rVV10 by our DFT code.", "cubic_cell_side_angstrom": 10.709, "positions_angstrom": {"Al": [[7.84, 7.68, 3.81], [2.54, 2.82, 0.55], [0.2, 4.28, 4.71], [4.14, 5.39, 0.1]], "Hf": [[10.04, 7.44, 9.28], [4.49, 7.21, 2.81], [3.65, 1.17, 8.51], [8.78, 10.68, 6.79], [9.37, 5.27, 1.71], [9.79, 7.18, 6.16], [3.73, 10.42, 1.18], [6.91, 0.18, 3.02], [4.47, 6.99, 8.15], [1.03, 10.22, 4.18], [0.49, 2.26, 6.97], [8.17, 2.93, 4.41], [7.33, 6.14, 9.28], [9.08, 8.94, 1.44], [1.74, 7.31, 0.51], [5.52, 1.55, 5.61], [1.32, 7.08, 3.65], [5.3, 3.76, 2.92], [6.04, 1.88, 0.21], [9.11, 2.77, 9.48], [10.13, 1.89, 1.73], [4.26, 9.2, 5.7], [1.32, 9.25, 7.13], [2.27, 2.26, 3.38], [1.64, 4.69, 8.57], [0.74, 10.49, 10.18], [6.26, 5.82, 5.39], [6.78, 9.64, 9.8], [5.67, 3.88, 8.02], [3.12, 3.95, 5.76]], "O": [[10.56, 3.83, 8.51], [10.65, 6.01, 4.69], [1.92, 2.19, 5.51], [9.26, 3.45, 0.72], [10.2, 10.6, 1.24], [2.71, 1.17, 10.62], [5.38, 0.77, 1.78], [4.68, 0.14, 6.99], [0.69, 8.36, 5.3], [8.51, 7.05, 2.3], [9.85, 3.18, 5.67], [3.39, 6.84, 10.06], [3.23, 7.89, 4.28], [2.14, 2.68, 8.27], [4.7, 8.75, 1.67], [3.7, 2.9, 1.88], [2.29, 9.3, 0.24], [6.33, 2.11, 3.76], [2.79, 4.3, 10.37], [9.52, 1.51, 7.9], [4.88, 5.52, 1.71], [4.5, 5.15, 4.56], [2.49, 10.12, 5.56], [6.25, 5.75, 7.43], [6.56, 3.47, 6.13], [8.25, 9.34, 3.4], [0.35, 6.16, 1.87], [8.13, 6.55, 5.15], [7.38, 10.04, 1.13], [4.1, 2.61, 4.41], [3.62, 5.12, 7.55], [0.58, 8.71, 2.83], [8.93, 8.89, 5.98], [2.65, 0.21, 2.87], [4.97, 10.7, 9.99], [8.47, 1.5, 2.89], [8.7, 6.71, 7.91], [0.12, 0.18, 6.12], [1.93, 0.07, 8.39], [1.22, 2.82, 1.68], [6.15, 7.35, 3.89], [8.9, 5.9, 10.5], [0.02, 8.39, 0.23], [5.41, 5.3, 9.63], [8.32, 8.33, 10.24], [4.34, 2.62, 6.98], [7.06, 4.57, 3.8], [1.87, 4.26, 4.02], [5.21, 7.52, 6.27], [7.42, 10.15, 8.08], [0.54, 7.33, 7.6], [2.66, 6.69, 2.13], [7.68, 1.33, 10.07], [1.27, 4.48, 6.5], [0.39, 1.3, 3.53], [5.99, 7.83, 9.21], [7.65, 1.09, 5.58], [10.48, 9.49, 8.65], [0.83, 6.14, 9.82], [9.74, 3.89, 3.27], [3.17, 8.41, 7.48], [10.67, 1.63, 10.33], [4.9, 2.6, 9.45], [6.43, 3.4, 1.31], [5.49, 10.37, 4.52], [7.51, 3.98, 8.93]]}}, "density": {"method": "The volume that VASP's r²SCAN+rVV10 gave after the learned potential's quench.", "known_error": "It was 4% from the measured density (root mean square) in 45 oxide glasses and dense films.", "g_per_cm3": 8.81}, "thermal_conductivity": {"method": "Calculated by the harmonic theory of Allen and Feldman, in r²SCAN+rVV10 without spin, by our plane-wave PAW DFT code. That relaxed the cell's atoms again at its volume, to 0.003 eV/Å, and found its force constants by perturbation theory, at 500 eV and Γ. They were interpolated to 4×4×4 wavevectors, with the long-ranged forces of the Born charges. A mode's diffusivity sums its couplings to the others by the heat flux, and we gave that sum's delta function a Gaussian's standard deviation of 1.2 meV, which is four spacings of the lower half of the modes. The modes have Bose–Einstein statistics, and the structure is frozen at every temperature. Anharmonicity, the long free paths of sound waves, any electrons' heat and a film's interfaces are left out.", "known_error": "It usually reads low, and it failed its check on films. For about 55 bulk oxide glasses at room temperature, it gave a median 0.8 of the measured value, and 0.65 to 1.1 for eight in ten. About a quarter of those were measured as diffusivities, which we multiplied by our own heat capacities. For 19 oxide and nitride films the median was 0.8 too, but that range was 0.5 to 1.6, and it predicted the changes between one laboratory's films no better than assuming none. In–Zn and In–Ga–Zn oxides read 0.45 to 0.75, and no oxide of Hf or Zr could be checked. Other temperatures are nearly unchecked, and the cold values can be much lower still, as Si₃N₄'s was at 100 K.", "at_300_k_w_per_m_k": 0.833, "along_x_y_and_z_at_300_k_w_per_m_k": [0.84, 0.81, 0.85], "by_temperature_w_per_m_k": {"100 K": 0.406, "150 K": 0.561, "200 K": 0.68, "250 K": 0.769, "300 K": 0.833, "400 K": 0.915, "500 K": 0.962, "600 K": 0.99}}, "dielectric_response": {"method": "Perturbation theory in r²SCAN+rVV10 by our DFT code, on a shifted 2×2×2 mesh, with the ions' part from the harmonic modes at Γ. One soft mode can dominate that part in a cell.", "known_error": "These weren't themselves checked against measurements. In 356 oxide cells both constants were a median 2% above those of a method in VASP, whose static constant erred by about 25% against measured oxides. That one was 1.6 to 1.8 times too high for five of nine films with much La or Zr, and only 0.4 to 0.6 of the four highest measured constants, those of Nb₂O₅, SrTa₂O₆, LaLuO₃ and a bismuth borate.", "electronic_dielectric_constant": 4.18, "static_dielectric_constant": 17.9, "mean_born_charges_e": {"Al": 2.98, "Hf": 4.92, "O": -2.42}}, "notes_on_the_results": {"remarks": ["1 of the 6 melts showed Bragg peaks at first, and ended amorphous only when cooled again, faster."]}, "run_times": ["r²SCAN+rVV10 relaxation, perturbation theory with a field and Allen–Feldman sums in our DFT code (100 atoms): 775 s on 16 vCPUs (AMD EPYC)."]}